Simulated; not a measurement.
{"formula": "Pt4Cu7Au", "space_group": "P-3m1", "property": "optical response and colour of a metal", "method": {"name": "r²SCAN", "program": "dft", "known_error": "In our tests on 21 metals, its reflectance near 633 nm missed the measured one by 4 percentage points in the median, but by 19 to 28 in copper, TiN and AuAl₂, and in an earlier test by 38 in VN."}, "notes": ["The spectrum is that of independent particles, without local fields or spin–orbit coupling. The free electrons' damping isn't calculated, but taken as 0.1 eV. The transitions between bands are smeared by 0.1 eV, and their lifetimes, which would smooth peaks and dips, are left out.", "A reflectance is a flat surface's at normal incidence, and the colour is that of its mirror reflection in daylight. They and ε are means over polarisations. The film is free-standing and has that mean ε, and the sunlight is AM1.5G. The sphere is far smaller than the wavelength, and a value for a range is a mean over photon energy.", "r²SCAN puts the filled d bands of Cu too high, so any transitions from them begin too low, in a true metal by some tenths of an eV.", "The lowest plasmon is taken as the first energy at which ε₁ rises through zero with an ε₂ under 2, or under 5 if that zero is sharp."], "values": {"unscreened_plasma_energy_of_free_electrons_eV": 6.81, "least_unscreened_plasma_energy_over_polarisations_eV": 4.66, "polarisation_of_plasmon_and_onset": "across c", "lowest_plasmon_eV": null, "interband_onset_eV": null, "reflectance_percent": {"450 nm": 59, "550 nm": 65, "633 nm": 71, "650 nm": 71}, "permittivity_at_633_nm": {"ε1": -14, "ε2": 15}, "interband_ε2": {"0.5 eV": 104, "0.75 eV": 55, "1 eV": 33, "1.25 eV": 26, "1.5 eV": 21, "2 eV": 14, "3 eV": 9.6, "5 eV": 5.1}, "plasmonic_quality_−ε1/ε2_at_633_nm": 0.9, "colour_CIELAB": {"L*": 85, "a*": 1, "b*": 6, "C*": 6}, "sunlight_absorbed_by_an_opaque_piece_percent": 27, "daylight_through_a_10_nm_film_percent": 28, "width_of_hyperbolic_range_eV": 0.0, "absorption_of_a_small_sphere_in_water_um2_per_um3": {"400 to 700 nm": 20, "700 to 1350 nm": 3.2}, "mean_interband_ε2_from_800_to_2500_nm": 44}, "structure": {"cell": {"a": 2.716, "c": 25.384}, "sites": [["Pt", "2d", "1/3", "2/3", 0.0838], ["Pt", "2d", "1/3", "2/3", 0.3286], ["Cu", "1a", 0, 0, 0], ["Cu", "2c", 0, 0, 0.2442], ["Cu", "2d", "1/3", "2/3", 0.5877], ["Cu", "2d", "1/3", "2/3", 0.8319], ["Au", "1b", 0, 0, 0.5]], "relaxed_in": "r²SCAN", "starting_structure": "a calculated one from the Alexandria database"}, "ground_state": {"method": "r²SCAN", "program": "dft", "energy_above_hull_meV_per_atom": 54, "magnetic_order": "none"}, "notes_on_the_results": {"notes": ["The free electrons' plasma energy is 6.81 eV (7.7 across c and 4.7 along c). The plasmon is given for light polarised across c, where the crystal conducts best. That polarisation's ε₁ first rises through zero at 5.60 eV, but with an ε₂ of 4.9 that is too damped to count as a plasmon. With such a loss a zero counts only if its width is under a fifth of its energy, and this one's width is more than that energy. That polarisation has no plasmon up to 24 eV.", "Up to 8 eV, the mean ε₂ of the transitions between bands has a local peak of 106 at 0.4 eV. For light polarised across c, the ε₂ of the transitions between bands is already over 1 at 0.3 eV, the lowest energy that is looked at, so no onset is given.", "The absorption of a small sphere of it in water has no strong, clear peak between 0.5 and 5 eV, but rises to 79 μm² per μm³ by 5 eV. The sphere's plasmon needs ε₁ near −3.5 and a small ε₂.", "From 7.37 eV to 8 eV, the highest that is looked at, ε₁ is negative for one polarisation and positive for another, and that is the widest of several such stretches. But to count as hyperbolic it has to be larger in size than ε₂ in both, and no such range is 0.05 eV wide. Within that stretch it comes nearest at 7.99 eV, where ε is −0.31 + 4.1i across c and 0.37 + 3.5i along c."]}, "run_times": {"this_property": ["r²SCAN single point with independent-particle optics (12 atoms, 512 k-points, 191 bands, k·p interpolation between the k-points): 7.3 min on 4 vCPUs (Intel Xeon)."]}}